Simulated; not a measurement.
{"material": "amorphous SiO₂/largely crystalline HfO₂ with an oxide layer of 75% Zr and 25% Ta", "family": "dipole layers between amorphous silica and largely crystalline hafnia", "design": {"dopant": "Zr", "codopant": "Ta", "share": 25}, "added_cations_1e14_per_cm2": {"Ta": 1.81, "Zr": 5.44}, "method": "Learned potentials made this structure. NEP89 quenched the two films, and PET-MAD relaxed them, and then, with every mass set to 25 u, melted the middle of the stack at 5000 K, held it at 3200 K for 4.5 ps, cooled it to 1400 K in 9 ps and then to 100 K, and relaxed it. r²SCAN at 500 eV (PAW, Γ point, dipole correction) then relaxed it for up to 12 steps, towards 0.12 eV/Å. Atoms tagged 0 stayed where the potentials put them, and those tagged 2 moved as one body. The undoped stacks' and crystalline oxides' values were calculated beforehand in the DFT code, with the same PAW files. A threshold shift is the vacuum step of a blank, which is the same stack with a layer of HfO₂, less this stack's.", "check_against_measurements": "This method missed its check: for six elements, differences between mean shifts were 0.32 V off, where 0.25 was allowed and predicting no change gives 0.44. That supports a large change's direction, and not its size. The other quantities are unchecked. No measured shift was compared for Zr.", "limits": "There is no silicon channel, gate metal or fixed charge, and the layer was put at the interface by hand. The potentials have no explicit long-range electrostatics. PET-MAD's energies favour large dipoles more than r²SCAN's do, so it probably exaggerates differences between layers. The slab's free faces can set its gap. The melt's height is fixed by an assumed volume for each oxide, which the added thickness mostly repeats.", "note": "This is one small glass. Its step scatters from glass to glass by 0.6 to 1.2 V, depending on the layer, so only the mean of many is a prediction. A state's shares are as the DFT code divides it among the atoms, and another division would give other shares.", "zero_of_the_shifts": "The blank only adds HfO₂ to HfO₂, which should shift nothing, yet its vacuum step lies 0.26 ± 0.05 V from that of the stack with no layer, for an unknown cause. So the zero of these shifts is unsure by about that much, and those from the blank were mostly more negative than the measured ones. This layer's mean shift is negative from the blank and positive from the stack with no layer, so the calculation doesn't show which way it moves a threshold.", "threshold_shift_of_all_cells_V": {"mean": -0.126, "standard_error": 0.059, "cells": 127, "mean_from_the_stack_with_no_layer": 0.139}, "r2SCAN": {"vacuum_step_hafnia_less_silica_eV": -1.927, "slab_gap_eV": 4.279, "highest_filled_state_shares": {"O": 0.95, "Si": 0.01, "Hf": 0.02, "Zr": 0.01, "Ta": 0.0}, "lowest_empty_state_shares": {"O": 0.34, "Si": 0.0, "Hf": 0.11, "Zr": 0.27, "Ta": 0.27}, "threshold_shift_V": 0.283, "largest_force_left_eV_per_angstrom": 0.104, "dopants": {"Ta": {"effective_coordination_number": 5.2, "oxygen_bond_angstrom": 1.963, "share_of_its_oxygens_on_Si": 0.18, "share_of_its_oxygens_on_Hf": 0.45}, "Zr": {"effective_coordination_number": 4.51, "oxygen_bond_angstrom": 2.036, "share_of_its_oxygens_on_Si": 0.4, "share_of_its_oxygens_on_Hf": 0.4}}, "Si_O_Si_bridges": 42, "oxygens_on_one_Si": 12, "O_O_bonds": 0}, "structure_from_the_learned_potentials": {"cell_angstrom": [10.5, 10.5, 30.0], "elements": "O O O O O O Si Si Si O O O Si O Si Si Si Si O O O O O Si O O O Si O O Si O O O Si O O O Si O O Si O O O O O Si Si O Si O O O O O Si O O Si O Si O Si Si Si O O Si O O O O Hf Hf O Hf Hf O O Hf O O O Hf O O O O O O O Hf O Hf O O O O O Hf Hf O O O Hf Hf Hf O Hf O Hf O O O Hf O Hf O O O O O Hf O O O O O Hf O O Hf O Hf O O O Hf O O Hf Hf O O O O Zr O Ta O O O Zr Zr O Ta O O O O O O Zr O Zr O O Zr", "tags": "1100110000001101000110000111010110110110110000010000101110000101010101111222211212222121212221212122212221121111211212122121111222121111111122121111111111111111111111111", "positions_angstrom": [[7.179, 3.478, 13.075], [0.438, 6.063, 12.367], [2.245, 6.961, 6.266], [9.739, 0.756, 5.48], [5.436, 6.018, 14.294], [5.234, 10.217, 10.996], [4.377, 3.445, 7.048], [8.325, 4.834, 6.828], [2.793, 5.748, 7.195], [3.972, 4.904, 6.416], [1.731, 2.239, 9.118], [9.006, 8.667, 5.808], [4.269, 9.036, 11.669], [0.019, 9.943, 12.647], [6.05, 4.673, 9.056], [4.088, 5.13, 14.258], [5.438, 9.182, 6.884], [8.047, 7.608, 6.605], [8.058, 1.578, 7.251], [3.619, 2.409, 11.214], [3.998, 8.008, 10.47], [2.16, 9.079, 8.017], [0.265, 2.458, 7.056], [9.608, 6.411, 8.839], [4.755, 3.789, 8.608], [6.948, 3.86, 10.238], [1.792, 3.848, 12.437], [8.416, 6.41, 16.279], [3.973, 8.956, 6.209], [9.183, 4.138, 11.69], [6.451, 1.424, 7.128], [8.15, 1.675, 11.528], [2.82, 5.76, 10.987], [10.213, 9.863, 7.687], [9.412, 5.732, 11.865], [2.659, 1.781, 13.76], [1.187, 9.284, 5.609], [5.422, 5.92, 9.882], [3.112, 2.907, 12.68], [9.506, 5.06, 7.941], [9.294, 6.305, 10.373], [1.949, 5.462, 12.342], [5.422, 9.258, 8.527], [1.712, 4.614, 7.666], [3.032, 2.526, 6.934], [6.487, 8.022, 6.478], [5.645, 2.652, 6.416], [3.889, 6.499, 10.004], [9.346, 2.083, 6.39], [3.34, 6.514, 8.507], [2.411, 8.58, 6.481], [6.914, 4.845, 7.675], [3.717, 4.541, 15.724], [8.411, 7.38, 8.214], [0.697, 9.314, 10.204], [1.524, 1.006, 11.243], [2.644, 1.566, 10.228], [0.404, 7.352, 8.61], [8.251, 6.157, 5.891], [1.647, 2.975, 7.689], [6.047, 0.08, 6.325], [1.25, 9.959, 11.594], [5.942, 1.275, 8.661], [7.78, 3.286, 11.56], [10.173, 9.781, 6.066], [5.084, 0.089, 9.409], [8.738, 3.546, 5.906], [3.528, 0.533, 9.364], [0.667, 8.96, 8.631], [4.289, 3.842, 13.271], [8.236, 6.462, 12.712], [2.725, 9.429, 12.118], [3.676, 4.449, 18.944], [2.017, 4.44, 22.988], [9.014, 4.434, 22.994], [0.266, 0.299, 22.696], [0.271, 7.024, 24.089], [7.172, 8.39, 20.354], [5.47, 9.532, 20.85], [7.269, 5.55, 22.709], [8.85, 1.011, 17.822], [7.269, 0.3, 22.703], [5.52, 5.88, 24.52], [0.25, 3.021, 22.505], [3.767, 1.771, 24.089], [7.765, 6.507, 20.166], [2.016, 0.631, 24.506], [7.884, 6.034, 17.742], [5.514, 3.068, 24.474], [2.031, 9.561, 20.779], [2.026, 8.324, 24.452], [3.785, 8.273, 22.501], [0.262, 1.772, 24.088], [1.631, 5.613, 17.257], [3.776, 7.026, 24.088], [1.974, 4.133, 20.893], [9.021, 8.321, 24.466], [0.257, 6.803, 19.09], [2.022, 5.884, 24.512], [2.009, 3.071, 24.455], [5.521, 9.686, 22.984], [0.425, 8.292, 20.37], [9.017, 0.626, 24.514], [3.77, 0.3, 22.694], [5.526, 8.322, 24.464], [7.129, 2.882, 20.435], [5.659, 0.4, 18.869], [5.52, 4.435, 22.997], [5.307, 7.045, 20.03], [3.847, 2.963, 20.292], [2.803, 8.164, 16.202], [1.209, 7.573, 17.232], [5.512, 0.626, 24.512], [8.966, 9.929, 16.576], [2.088, 6.957, 20.878], [7.265, 1.772, 24.096], [5.641, 4.338, 20.863], [9.016, 9.685, 22.987], [9.184, 2.668, 16.816], [9.024, 5.878, 24.518], [3.775, 3.022, 22.508], [1.572, 0.933, 16.731], [3.773, 5.548, 22.704], [1.969, 0.38, 18.569], [0.979, 3.658, 15.507], [3.861, 9.717, 18.617], [2.978, 7.3, 18.618], [9.008, 3.069, 24.472], [7.263, 3.019, 22.511], [2.019, 9.69, 22.981], [9.055, 9.144, 20.741], [0.267, 5.547, 22.703], [3.674, 8.243, 20.38], [6.587, 3.832, 18.652], [0.359, 2.802, 20.335], [10.459, 1.197, 19.118], [2.244, 1.742, 20.068], [9.008, 3.597, 20.755], [1.946, 5.552, 19.346], [5.298, 6.095, 17.521], [0.265, 8.271, 22.503], [7.273, 7.026, 24.096], [10.43, 4.529, 16.845], [7.275, 8.27, 22.506], [6.541, 9.003, 18.542], [7.435, 1.021, 14.654], [10.02, 6.757, 16.393], [4.471, 8.018, 17.203], [5.412, 1.69, 20.516], [7.27, 9.877, 15.673], [7.578, 7.556, 15.538], [6.804, 0.703, 17.135], [6.204, 3.316, 15.948], [4.768, 3.796, 17.19], [6.721, 7.388, 13.602], [0.467, 4.008, 18.771], [6.442, 5.714, 19.078], [5.535, 9.122, 15.866], [0.852, 9.203, 18.468], [2.814, 5.973, 13.627], [8.665, 4.946, 15.537], [5.189, 8.359, 12.786], [7.712, 9.314, 13.759], [8.788, 0.466, 12.987], [9.793, 1.773, 14.112], [7.792, 3.084, 14.927], [4.306, 1.979, 18.219], [7.641, 1.166, 19.464], [1.116, 1.821, 14.989]]}, "structure_after_r2SCAN": {"cell_angstrom": [10.5, 10.5, 30.0], "elements": "O O O O O O Si Si Si O O O Si O Si Si Si Si O O O O O Si O O O Si O O Si O O O Si O O O Si O O Si O O O O O Si Si O Si O O O O O Si O O Si O Si O Si Si Si O O Si O O O O Hf Hf O Hf Hf O O Hf O O O Hf O O O O O O O Hf O Hf O O O O O Hf Hf O O O Hf Hf Hf O Hf O Hf O O O Hf O Hf O O O O O Hf O O O O O Hf O O Hf O Hf O O O Hf O O Hf Hf O O O O Zr O Ta O O O Zr Zr O Ta O O O O O O Zr O Zr O O Zr", "tags": "1100110000001101000110000111010110110110110000010000101110000101010101111222211212222121212221212122212221121111211212122121111222121111111122121111111111111111111111111", "positions_angstrom": [[7.257, 3.552, 12.994], [0.496, 6.074, 12.353], [2.245, 6.961, 6.266], [9.739, 0.756, 5.48], [5.538, 6.118, 14.237], [5.238, 10.236, 10.976], [4.377, 3.445, 7.048], [8.325, 4.834, 6.828], [2.793, 5.748, 7.195], [3.972, 4.904, 6.416], [1.731, 2.239, 9.118], [9.006, 8.667, 5.808], [4.292, 9.054, 11.654], [0.09, 9.966, 12.66], [6.05, 4.673, 9.056], [4.196, 5.231, 14.14], [5.438, 9.182, 6.884], [8.047, 7.608, 6.605], [8.058, 1.578, 7.251], [3.667, 2.458, 11.137], [4.023, 8.001, 10.479], [2.16, 9.079, 8.017], [0.265, 2.458, 7.056], [9.608, 6.411, 8.839], [4.755, 3.789, 8.608], [6.99, 3.882, 10.197], [1.879, 3.871, 12.478], [8.496, 6.58, 16.166], [3.973, 8.956, 6.209], [9.259, 4.173, 11.624], [6.451, 1.424, 7.128], [8.236, 1.727, 11.443], [2.836, 5.726, 10.93], [10.213, 9.863, 7.687], [9.475, 5.761, 11.849], [2.876, 1.857, 13.732], [1.187, 9.284, 5.609], [5.435, 5.921, 9.884], [3.253, 2.977, 12.621], [9.506, 5.06, 7.941], [9.309, 6.36, 10.376], [2.006, 5.486, 12.311], [5.422, 9.258, 8.527], [1.712, 4.614, 7.666], [3.032, 2.526, 6.934], [6.487, 8.022, 6.478], [5.645, 2.652, 6.416], [3.907, 6.502, 9.99], [9.346, 2.083, 6.39], [3.34, 6.514, 8.507], [2.411, 8.58, 6.481], [6.914, 4.845, 7.675], [3.791, 4.61, 15.582], [8.411, 7.38, 8.214], [0.714, 9.348, 10.197], [1.576, 1.028, 11.262], [2.668, 1.579, 10.21], [0.404, 7.352, 8.61], [8.251, 6.157, 5.891], [1.647, 2.975, 7.689], [6.047, 0.08, 6.325], [1.297, 9.976, 11.585], [5.942, 1.275, 8.661], [7.854, 3.327, 11.49], [10.173, 9.781, 6.066], [5.08, 0.092, 9.394], [8.738, 3.546, 5.906], [3.523, 0.525, 9.344], [0.667, 8.96, 8.631], [4.425, 3.975, 13.118], [8.327, 6.495, 12.727], [2.754, 9.429, 12.109], [3.758, 4.656, 18.787], [2.087, 4.652, 22.831], [9.084, 4.645, 22.837], [0.335, 0.51, 22.539], [0.34, 7.235, 23.932], [7.254, 8.596, 20.203], [5.542, 9.75, 20.694], [7.338, 5.761, 22.552], [8.952, 1.184, 17.698], [7.338, 0.511, 22.546], [5.589, 6.091, 24.363], [0.319, 3.232, 22.348], [3.836, 1.982, 23.932], [7.814, 6.712, 20.03], [2.085, 0.842, 24.349], [7.96, 6.224, 17.627], [5.584, 3.28, 24.316], [2.098, 9.789, 20.611], [2.095, 8.535, 24.295], [3.854, 8.484, 22.344], [0.331, 1.983, 23.931], [1.711, 5.831, 17.09], [3.845, 7.237, 23.931], [2.047, 4.356, 20.737], [9.091, 8.532, 24.309], [0.334, 7.009, 18.925], [2.091, 6.095, 24.355], [2.079, 3.282, 24.298], [5.59, 9.897, 22.827], [0.497, 8.497, 20.2], [9.087, 0.837, 24.357], [3.84, 0.511, 22.537], [5.595, 8.533, 24.307], [7.216, 3.098, 20.278], [5.752, 0.615, 18.734], [5.59, 4.646, 22.84], [5.36, 7.278, 19.847], [3.929, 3.18, 20.15], [2.862, 8.36, 16.026], [1.268, 7.787, 17.067], [5.582, 0.837, 24.355], [9.05, 10.072, 16.492], [2.165, 7.176, 20.71], [7.334, 1.983, 23.939], [5.705, 4.56, 20.706], [9.086, 9.896, 22.83], [9.29, 2.831, 16.69], [9.093, 6.09, 24.361], [3.844, 3.233, 22.351], [1.63, 1.157, 16.631], [3.842, 5.759, 22.547], [2.046, 0.583, 18.458], [1.053, 3.834, 15.346], [3.949, 9.935, 18.472], [3.043, 7.532, 18.45], [9.078, 3.28, 24.315], [7.332, 3.23, 22.354], [2.088, 9.901, 22.824], [9.132, 9.352, 20.585], [0.336, 5.758, 22.546], [3.751, 8.473, 20.216], [6.661, 4.039, 18.513], [0.44, 3.026, 20.18], [10.535, 1.396, 19.017], [2.326, 1.975, 19.914], [9.088, 3.83, 20.601], [2.031, 5.764, 19.177], [5.368, 6.295, 17.357], [0.334, 8.482, 22.346], [7.342, 7.237, 23.938], [10.536, 4.714, 16.688], [7.344, 8.481, 22.349], [6.663, 9.222, 18.402], [7.564, 1.154, 14.551], [10.087, 6.961, 16.241], [4.509, 8.206, 17.032], [5.5, 1.912, 20.38], [7.353, 10.029, 15.585], [7.619, 7.722, 15.461], [6.915, 0.912, 17.011], [6.323, 3.47, 15.833], [4.877, 3.955, 17.054], [6.807, 7.495, 13.534], [0.559, 4.214, 18.612], [6.496, 5.93, 18.921], [5.596, 9.351, 15.764], [0.926, 9.409, 18.32], [2.914, 6.069, 13.533], [8.744, 5.116, 15.434], [5.233, 8.42, 12.773], [7.773, 9.433, 13.671], [8.893, 0.556, 12.911], [9.906, 1.907, 13.995], [7.916, 3.22, 14.832], [4.414, 2.178, 18.088], [7.732, 1.386, 19.333], [1.239, 1.99, 14.846]]}, "run_times": ["melt and quench of 2 cells with the learned potential PET-MAD, 64 runs (169 atoms): 3,575 to 5,745 s each on 4 vCPUs (AMD EPYC).", "r²SCAN relaxation, 128 runs (169 atoms): 101 to 1,097 s each on 16 vCPUs (AMD EPYC, Intel Xeon).", "HSE06 single point, 4 runs (169 atoms): 649 to 826 s each on 16 vCPUs (AMD EPYC, Intel Xeon)."]}